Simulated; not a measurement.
{"formula": "Sc3CoSn2", "space_group": "Pnma", "property": "orbital make-up of the electronic states", "method": {"name": "r²SCAN, with Löwdin's projections of the states", "program": "our DFT code", "known_error": "In our tests on 61 crystals, our DFT code and VASP agreed within 0.05 eV on a centre and 1 point on a share nine times in ten, but another choice of orbitals often changes a share by 10 to 60% of itself, and typically moves a centre by 0.1 eV, or by 0.3 for an early metal's d and 0.7 for a metal's p."}, "notes": ["Our DFT code projects the states on free atoms' orbitals, made orthogonal by Löwdin's method, and our own script averages over energy, so counts and shares are approximate.", "A shell's centre is the mean energy of the middle 80% of its filled states, over all its element's atoms, and its marks are the means around their 10% and 90% points. Its count includes its share of the bonds, so a formally empty shell has one too.", "Energies are from the Fermi level, and states are counted down to −12 eV, or −17 for Sc 3d, Sn 5s and Sn 5p. A shell may have gaps between its marks, so its centre is a mean and needn't be a level. Weight in a distant band can pull a mark far out, and the centre too.", "Densities of states are of both spins, and are converged to about 5%, except beside narrow peaks and in dips. Those at the Fermi level are averaged over about 0.1 eV, so beside a steep edge they take in its tail.", "The rest of the states lies in shells that aren't named, such as most elements' outer s, or in no orbital, as between the atoms. Most metals' empty p shells aren't projected on, so their neighbours' counts and shares take in part of that weight.", "The d shell of Sc is wide enough to take in part of the neighbours' states, so its weight in the filled states and at the Fermi level can be too high.", "These states are calculated without spin–orbit coupling, which would split Sn 5p.", "The remaining notes are on the crystal's structure and ground state.", "r²SCAN puts the magnetic metals Cr, Fe and Co too low in energy beside many of their compounds, so one that has been made can seem unstable, most of all where that element is among its competing phases.", "r²SCAN can give a metal moments that are too large, or that the real one lacks, and can choose the wrong order."], "caution": "The crystal's structure or ground state is in some doubt; see the notes after the results.", "values": {"filled_shells": {"Sc 3d": {"electrons_per_atom": 1.9, "centre_eV": -1.7, "lower_mark_eV": -4.9, "upper_mark_eV": -0.4}, "Co 3d": {"electrons_per_atom": 7.9, "centre_eV": -1.91, "lower_mark_eV": -3.1, "upper_mark_eV": -0.7}, "Sn 5s": {"electrons_per_atom": 1.4, "centre_eV": -7.85, "lower_mark_eV": -8.9, "upper_mark_eV": -5.2}, "Sn 5p": {"electrons_per_atom": 3.4, "centre_eV": -2.55, "lower_mark_eV": -4.4, "upper_mark_eV": -0.8}}, "states_at_the_fermi_level_per_eV_per_atom": 0.41, "mean_states_per_eV_per_atom_in_ranges_from_the_fermi_level": {"−1.5 to 0 eV": 0.84, "−0.3 to 0 eV": 0.45, "0 to 0.3 eV": 0.48, "0 to 1.5 eV": 0.8}, "shares_at_the_fermi_level_percent": {"Sc 3d": 55, "Co 3d": 22, "Sn 5p": 14, "Sn 5s": 1, "the rest": 9}, "states_at_the_fermi_level_per_eV_per_atom_of_its_element": {"Sc 3d": 0.45, "Co 3d": 0.54, "Sn 5s": 0.007, "Sn 5p": 0.17}}, "structure": {"cell": {"a": 11.463, "b": 4.366, "c": 10.126}, "sites": [["Sc", "4c", 0.0536, 0.25, 0.1425], ["Sc", "4c", 0.2405, 0.25, 0.803], ["Sc", "4c", 0.3544, 0.25, 0.0737], ["Co", "4c", 0.119, 0.25, 0.391], ["Sn", "4c", 0.0011, 0.25, 0.667], ["Sn", "4c", 0.3223, 0.25, 0.5031]], "relaxed_in": "r²SCAN", "starting_structure": "a guess, made by putting other elements into a known structure and scaling its cell"}, "ground_state": {"method": "r²SCAN", "program": "our DFT code", "energy_above_hull_meV_per_atom": 55, "magnetic_order": "antiferromagnetic", "kind_of_order_is_decided_in_this_method": false}, "notes_on_the_results": {"notes": ["Within 1.5 eV of the Fermi level the density of states, per eV and atom and averaged over about 0.1 eV, is highest (1.44) at the lower end of that range. Within 1.5 eV of the Fermi level it is lowest (0.41) at +0.05 eV.", "The remaining notes are on the crystal's structure and ground state.", "The magnetic order is undecided, since the lowest states are too close to rank with confidence."]}, "run_times": {"this_property": ["Our DFT code, r²SCAN single point with density of states (24 atoms, 96 k-points, 630-point k-mesh for the density of states, spin-polarised): 15 min on 16 vCPUs (Intel Xeon)."]}}